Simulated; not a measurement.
{"formula": "Zr2CuAl8", "space_group": "P4/mmm", "property": "orbital make-up of the electronic states", "method": {"name": "r²SCAN, with Löwdin's projections of the states", "program": "our DFT code", "known_error": "In our tests on 61 crystals, our DFT code and VASP agreed within 0.05 eV on a centre and 1 point on a share nine times in ten, but another choice of orbitals often changes a share by 10 to 60% of itself, and typically moves a centre by 0.1 eV, or by 0.3 for an early metal's d and 0.7 for a metal's p."}, "notes": ["Our DFT code projects the states on free atoms' orbitals, made orthogonal by Löwdin's method, and our own script averages over energy, so counts and shares are approximate.", "A shell's centre is the mean energy of the middle 80% of its filled states, over all its element's atoms, and its marks are the means around their 10% and 90% points. Its count includes its share of the bonds, so a formally empty shell has one too.", "Energies are from the Fermi level, and states are counted down to −12 eV, or −17 for Zr 4d and Al 3p. A shell may have gaps between its marks, so its centre is a mean and needn't be a level. Weight in a distant band can pull a mark far out, and the centre too.", "Densities of states are of both spins, and are converged to about 5%, except beside narrow peaks and in dips. Those at the Fermi level are averaged over about 0.1 eV, so beside a steep edge they take in its tail.", "The rest of the states lies in shells that aren't named, such as most elements' outer s, or in no orbital, as between the atoms. Most metals' empty p shells aren't projected on, so their neighbours' counts and shares take in part of that weight."], "structure": {"cell": {"a": 4.112, "c": 10.891}, "sites": [["Zr", "2g", 0, 0, 0.3185], ["Cu", "1a", 0, 0, 0], ["Al", "2e", 0, 0.5, 0.5], ["Al", "2h", 0.5, 0.5, 0.3048], ["Al", "4i", 0, 0.5, 0.1261]], "relaxed_in": "r²SCAN", "starting_structure": "a calculated one from the Alexandria database"}, "values": {"filled_shells": {"Zr 4d": {"electrons_per_atom": 3.5, "centre_eV": -2.77, "lower_mark_eV": -5.9, "upper_mark_eV": -0.6}, "Cu 3d": {"electrons_per_atom": 9.7, "centre_eV": -5.0, "lower_mark_eV": -5.7, "upper_mark_eV": -3.9}, "Al 3p": {"electrons_per_atom": 2.2, "centre_eV": -4.09, "lower_mark_eV": -8.1, "upper_mark_eV": -1.2}}, "states_at_the_fermi_level_per_eV_per_atom": 0.37, "mean_states_per_eV_per_atom_in_ranges_from_the_fermi_level": {"−1.5 to 0 eV": 0.28, "−0.3 to 0 eV": 0.28, "0 to 0.3 eV": 0.5, "0 to 1.5 eV": 0.48}, "shares_at_the_fermi_level_percent": {"Al 3p": 38, "Zr 4d": 35, "Cu 3d": 3, "the rest": 24}, "states_at_the_fermi_level_per_eV_per_atom_of_its_element": {"Zr 4d": 0.72, "Cu 3d": 0.11, "Al 3p": 0.2}}, "ground_state": {"method": "r²SCAN", "program": "our DFT code", "energy_above_hull_meV_per_atom": 60, "magnetic_order": "none"}, "notes_on_the_results": {"notes": ["Within 1.5 eV of the Fermi level the density of states, per eV and atom and averaged over about 0.1 eV, is highest (0.56) at the upper end of that range. Within 1.5 eV of the Fermi level it is lowest (0.25) at −0.90 eV."]}, "run_times": {"this_property": ["Our DFT code, r²SCAN single point with density of states (11 atoms, 324 k-points, 1,536-point k-mesh for the density of states): 13 s on 16 vCPUs (AMD EPYC)."]}}